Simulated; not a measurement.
{"material": "amorphous SiO₂/largely crystalline HfO₂ with an oxide layer of P", "family": "dipole layers between amorphous silica and largely crystalline hafnia", "design": {"dopant": "P", "codopant": null, "share": 50}, "added_cations_1e14_per_cm2": {"P": 7.26}, "method": "Learned potentials made this structure. NEP89 quenched the two films, and PET-MAD relaxed them, and then, with every mass set to 25 u, melted the middle of the stack at 5000 K, held it at 3200 K for 4.5 ps, cooled it to 1400 K in 9 ps and then to 100 K, and relaxed it. r²SCAN at 500 eV (PAW, Γ point, dipole correction) then relaxed it for up to 12 steps, towards 0.12 eV/Å. Atoms tagged 0 stayed where the potentials put them, and those tagged 2 moved as one body. The undoped stacks' and crystalline oxides' values were calculated beforehand in the DFT code, with the same PAW files. A threshold shift is the vacuum step of a blank, which is the same stack with a layer of HfO₂, less this stack's. In trials with P alone, no chain of bonds joined the silica to the hafnia in 3 of 16 cells. The shift of such a cell is that of two separate faces with the oxide between them, and not of a bonded gate stack.", "check_against_measurements": "This method missed its check: for six elements, differences between mean shifts were 0.32 V off, where 0.25 was allowed and predicting no change gives 0.44. That supports a large change's direction, and not its size. The other quantities are unchecked. No measured shift was compared for P.", "limits": "There is no silicon channel, gate metal or fixed charge, and the layer was put at the interface by hand. The potentials have no explicit long-range electrostatics. PET-MAD's energies favour large dipoles more than r²SCAN's do, so it probably exaggerates differences between layers. The slab's free faces can set its gap. The melt's height is fixed by an assumed volume for each oxide, which the added thickness mostly repeats.", "note": "This is one small glass. Its step scatters from glass to glass by 0.6 to 1.2 V, depending on the layer, so only the mean of many is a prediction. A state's shares are as the DFT code divides it among the atoms, and another division would give other shares.", "zero_of_the_shifts": "The blank only adds HfO₂ to HfO₂, which should shift nothing, yet its vacuum step lies 0.26 ± 0.05 V from that of the stack with no layer, for an unknown cause. So the zero of these shifts is unsure by about that much, and those from the blank were mostly more negative than the measured ones.", "threshold_shift_of_all_cells_V": {"mean": -0.386, "standard_error": 0.126, "cells": 123, "mean_from_the_stack_with_no_layer": -0.117}, "r2SCAN": {"vacuum_step_hafnia_less_silica_eV": -0.959, "slab_gap_eV": 3.788, "highest_filled_state_shares": {"O": 0.94, "Si": 0.0, "Hf": 0.06, "P": 0.0}, "lowest_empty_state_shares": {"O": 0.39, "Si": 0.0, "Hf": 0.6, "P": 0.0}, "threshold_shift_V": -0.317, "largest_force_left_eV_per_angstrom": 0.103, "dopants": {"P": {"effective_coordination_number": 3.75, "oxygen_bond_angstrom": 1.534, "share_of_its_oxygens_on_Si": 0.22, "share_of_its_oxygens_on_Hf": 0.44}}, "Si_O_Si_bridges": 45, "oxygens_on_one_Si": 6, "O_O_bonds": 0}, "structure_from_the_learned_potentials": {"cell_angstrom": [10.5, 10.5, 30.0], "elements": "O O O O O O Si O Si Si Si O O O O O Si Si Si O O O O O O Si Si Si O O O Si O O O O Si O O O O Si O O O O Si Si O O Si Si O O Si O O O O O Si Si Si Si O O O Si O O O Si O O Hf O O Hf Hf Hf O O O Hf O O O O Hf O O O Hf O O Hf O O O O Hf O Hf O O Hf O O O O O O Hf Hf Hf O Hf Hf O O O Hf Hf O Hf O O O Hf O Hf O O O O O O O O Hf Hf O O Hf O O O O O P P O P P O O O O O O O O O P O P O O P O O P", "tags": "0100011001001011101011011001110111101000011011110111000011000001101010102222111211211221221221212221112212222111221111111222111212112121212222111111111111111111111111111111", "positions_angstrom": [[2.609, 7.785, 8.071], [6.94, 5.384, 11.4], [5.663, 5.964, 8.288], [4.306, 8.141, 6.123], [8.296, 1.01, 5.96], [8.052, 7.868, 11.723], [0.444, 3.57, 16.023], [8.242, 5.737, 7.283], [5.286, 4.387, 8.222], [0.687, 5.774, 10.813], [10.488, 8.053, 6.237], [6.395, 3.799, 7.213], [3.29, 4.518, 13.511], [2.153, 3.563, 5.503], [5.436, 3.86, 9.762], [1.105, 9.766, 9.365], [3.138, 5.815, 12.511], [8.825, 5.439, 5.797], [1.257, 8.194, 8.895], [3.838, 4.085, 7.56], [4.966, 0.806, 10.369], [5.519, 8.247, 11.496], [0.274, 1.742, 5.793], [5.39, 3.587, 12.482], [3.478, 1.883, 12.369], [6.728, 1.001, 6.29], [0.624, 3.317, 6.037], [4.03, 0.493, 11.711], [7.873, 6.889, 9.481], [7.295, 10.199, 12.41], [6.477, 1.127, 7.918], [5.817, 0.148, 9.102], [3.468, 7.377, 12.954], [6.979, 9.766, 9.893], [4.198, 5.565, 11.294], [6.797, 8.0, 7.307], [0.928, 3.12, 9.071], [1.538, 8.068, 5.719], [9.853, 0.628, 7.987], [2.889, 5.972, 6.048], [6.051, 10.086, 5.866], [4.122, 8.678, 12.239], [1.87, 1.776, 8.662], [4.785, 4.361, 5.143], [8.66, 1.475, 13.386], [1.565, 5.753, 12.163], [4.085, 3.077, 13.343], [0.582, 0.772, 9.046], [9.567, 6.902, 5.499], [1.137, 4.449, 9.969], [6.951, 8.997, 11.328], [8.129, 6.408, 10.987], [9.976, 4.324, 5.467], [4.895, 9.647, 8.187], [7.15, 6.618, 8.1], [6.222, 2.207, 5.306], [3.151, 9.627, 11.261], [1.084, 7.188, 10.137], [7.487, 4.775, 5.034], [0.604, 3.731, 7.591], [3.409, 4.463, 6.026], [5.507, 8.925, 6.869], [6.265, 3.812, 5.592], [5.519, 4.602, 11.22], [4.623, 10.068, 12.995], [0.049, 7.833, 7.889], [7.494, 10.202, 14.858], [2.859, 7.511, 6.488], [9.593, 5.739, 11.158], [9.984, 9.557, 5.888], [10.453, 2.056, 9.94], [9.77, 0.587, 6.38], [8.957, 3.645, 22.952], [1.964, 8.896, 22.959], [7.207, 10.31, 23.437], [3.707, 1.25, 24.966], [0.562, 4.849, 21.354], [3.669, 0.866, 19.481], [1.986, 3.364, 20.87], [5.459, 2.397, 24.54], [9.657, 4.207, 19.392], [5.32, 2.108, 19.193], [3.713, 8.941, 24.917], [0.39, 0.821, 19.663], [5.007, 7.106, 19.897], [1.96, 6.174, 23.15], [7.21, 6.501, 24.962], [0.26, 10.114, 21.326], [7.209, 5.06, 23.436], [1.96, 3.646, 22.955], [7.116, 4.706, 21.063], [5.462, 3.643, 22.953], [3.708, 10.309, 23.441], [7.129, 7.425, 21.498], [8.959, 8.894, 22.956], [7.003, 6.36, 19.636], [0.211, 6.501, 24.964], [5.458, 0.923, 23.152], [7.21, 1.251, 24.962], [1.752, 4.895, 18.591], [0.312, 6.16, 19.916], [2.25, 7.122, 19.89], [8.958, 2.398, 24.537], [3.71, 3.692, 24.911], [3.734, 9.792, 21.292], [1.961, 7.645, 24.542], [1.96, 0.924, 23.151], [0.209, 1.252, 24.964], [3.711, 6.499, 24.962], [3.692, 2.146, 21.134], [0.197, 7.651, 21.255], [3.62, 4.757, 20.858], [0.209, 10.311, 23.44], [3.71, 5.06, 23.436], [8.803, 8.524, 20.8], [8.929, 6.632, 19.991], [5.392, 3.41, 20.754], [3.67, 6.017, 18.955], [1.082, 5.063, 16.013], [0.114, 0.555, 17.622], [6.959, 2.139, 21.126], [5.46, 7.646, 24.538], [1.959, 2.397, 24.54], [0.208, 8.942, 24.915], [5.672, 8.802, 20.829], [2.067, 10.08, 19.364], [7.258, 8.376, 19.289], [8.959, 0.921, 23.149], [1.864, 8.814, 20.899], [5.458, 8.895, 22.953], [6.936, 0.892, 19.401], [7.254, 10.081, 21.229], [5.46, 6.172, 23.147], [0.225, 2.312, 21.153], [7.207, 8.943, 24.912], [5.4, 4.578, 18.913], [7.209, 3.694, 24.914], [9.058, 9.391, 16.566], [0.206, 3.693, 24.911], [0.209, 5.061, 23.437], [8.96, 7.646, 24.541], [8.96, 6.173, 23.15], [8.923, 1.148, 19.875], [8.792, 2.984, 20.905], [10.301, 3.021, 14.606], [10.002, 9.153, 18.961], [3.807, 3.817, 17.081], [2.638, 6.658, 17.198], [6.263, 3.705, 16.477], [7.267, 0.673, 13.583], [9.875, 1.516, 14.412], [3.87, 2.496, 14.915], [1.375, 5.864, 17.345], [3.322, 2.478, 16.375], [9.042, 1.325, 15.776], [0.985, 8.762, 16.821], [7.797, 2.927, 18.653], [9.656, 3.615, 17.011], [0.448, 0.586, 14.13], [1.752, 2.636, 16.299], [1.95, 2.142, 19.268], [7.255, 0.5, 17.314], [5.03, 5.976, 17.138], [10.456, 9.521, 17.508], [6.159, 1.584, 13.774], [5.333, 4.495, 17.27], [0.082, 6.468, 17.817], [3.658, 1.284, 17.189], [8.687, 4.052, 18.177], [5.311, 10.135, 19.305], [7.937, 5.335, 17.941], [8.173, 0.093, 16.235]]}, "structure_after_r2SCAN": {"cell_angstrom": [10.5, 10.5, 30.0], "elements": "O O O O O O Si O Si Si Si O O O O O Si Si Si O O O O O O Si Si Si O O O Si O O O O Si O O O O Si O O O O Si Si O O Si Si O O Si O O O O O Si Si Si Si O O O Si O O O Si O O Hf O O Hf Hf Hf O O O Hf O O O O Hf O O O Hf O O Hf O O O O Hf O Hf O O Hf O O O O O O Hf Hf Hf O Hf Hf O O O Hf Hf O Hf O O O Hf O Hf O O O O O O O O Hf Hf O O Hf O O O O O P P O P P O O O O O O O O O P O P O O P O O P", "tags": "0100011001001011101011011001110111101000011011110111000011000001101010102222111211211221221221212221112212222111221111111222111212112121212222111111111111111111111111111111", "positions_angstrom": [[2.609, 7.785, 8.071], [7.096, 5.383, 11.343], [5.663, 5.964, 8.288], [4.306, 8.141, 6.123], [8.296, 1.01, 5.96], [8.249, 7.873, 11.653], [1.102, 3.578, 15.608], [8.242, 5.737, 7.283], [5.286, 4.387, 8.222], [0.823, 5.762, 10.793], [10.488, 8.053, 6.237], [6.395, 3.799, 7.213], [3.486, 4.498, 13.413], [2.153, 3.563, 5.503], [5.519, 3.838, 9.725], [1.115, 9.773, 9.365], [3.319, 5.837, 12.466], [8.825, 5.439, 5.797], [1.263, 8.203, 8.891], [3.838, 4.085, 7.56], [5.099, 0.8, 10.352], [5.729, 8.28, 11.552], [0.274, 1.742, 5.793], [5.606, 3.559, 12.361], [3.613, 1.913, 12.243], [6.728, 1.001, 6.29], [0.624, 3.317, 6.037], [4.175, 0.489, 11.688], [7.932, 6.89, 9.447], [7.647, 10.288, 12.145], [6.477, 1.127, 7.918], [5.874, 0.114, 9.08], [3.67, 7.378, 12.944], [7.056, 9.692, 9.772], [4.37, 5.59, 11.242], [6.797, 8.0, 7.307], [0.98, 3.115, 9.056], [1.538, 8.068, 5.719], [9.853, 0.628, 7.987], [2.889, 5.972, 6.048], [6.051, 10.086, 5.866], [4.319, 8.708, 12.271], [1.89, 1.766, 8.605], [4.785, 4.361, 5.143], [9.2, 1.515, 13.02], [1.745, 5.769, 12.113], [4.294, 3.09, 13.171], [0.604, 0.777, 9.026], [9.567, 6.902, 5.499], [1.277, 4.433, 9.947], [7.15, 9.002, 11.245], [8.279, 6.408, 10.937], [9.976, 4.324, 5.467], [4.895, 9.647, 8.187], [7.15, 6.618, 8.1], [6.222, 2.207, 5.306], [3.33, 9.602, 11.262], [1.141, 7.193, 10.126], [7.487, 4.775, 5.034], [0.604, 3.731, 7.591], [3.409, 4.463, 6.026], [5.507, 8.925, 6.869], [6.265, 3.812, 5.592], [5.682, 4.617, 11.148], [4.809, 10.131, 12.985], [0.049, 7.833, 7.889], [8.165, 10.2, 14.521], [2.859, 7.511, 6.488], [9.725, 5.701, 11.104], [9.984, 9.557, 5.888], [10.51, 2.062, 9.934], [9.77, 0.587, 6.38], [9.73, 3.768, 22.507], [2.737, 9.019, 22.514], [7.98, 10.433, 22.992], [4.48, 1.373, 24.521], [1.296, 4.948, 20.899], [4.435, 0.924, 19.138], [2.746, 3.469, 20.44], [6.232, 2.52, 24.095], [10.396, 4.282, 18.914], [6.056, 2.195, 18.8], [4.486, 9.064, 24.472], [1.15, 0.919, 19.232], [5.769, 7.209, 19.404], [2.733, 6.297, 22.704], [7.983, 6.624, 24.516], [1.019, 10.209, 20.88], [7.982, 5.183, 22.991], [2.733, 3.77, 22.51], [7.881, 4.824, 20.621], [6.235, 3.766, 22.508], [4.481, 10.432, 22.995], [7.89, 7.521, 21.061], [9.732, 9.017, 22.51], [7.773, 6.452, 19.186], [0.983, 6.624, 24.518], [6.23, 1.046, 22.706], [7.982, 1.374, 24.517], [2.472, 4.96, 18.164], [1.063, 6.259, 19.46], [3.005, 7.23, 19.411], [9.731, 2.521, 24.092], [4.483, 3.815, 24.466], [4.496, 9.898, 20.844], [2.734, 7.768, 24.096], [2.732, 1.047, 22.706], [0.981, 1.375, 24.519], [4.484, 6.622, 24.517], [4.452, 2.268, 20.753], [0.962, 7.73, 20.827], [4.373, 4.871, 20.371], [0.982, 10.434, 22.995], [4.482, 5.183, 22.99], [9.563, 8.608, 20.378], [9.69, 6.731, 19.535], [6.155, 3.507, 20.331], [4.416, 6.106, 18.5], [1.754, 5.065, 15.583], [0.847, 0.6, 17.199], [7.738, 2.256, 20.714], [6.233, 7.769, 24.092], [2.732, 2.52, 24.094], [0.981, 9.065, 24.47], [6.438, 8.884, 20.384], [2.814, 10.165, 18.942], [8.021, 8.472, 18.858], [9.732, 1.044, 22.704], [2.61, 8.898, 20.462], [6.23, 9.018, 22.507], [7.698, 1.001, 18.997], [8.025, 10.182, 20.784], [6.233, 6.295, 22.702], [0.989, 2.407, 20.726], [7.98, 9.066, 24.467], [6.168, 4.672, 18.474], [7.982, 3.817, 24.468], [9.789, 9.397, 16.181], [0.979, 3.816, 24.465], [0.982, 5.184, 22.992], [9.733, 7.769, 24.095], [9.733, 6.296, 22.704], [9.69, 1.27, 19.422], [9.57, 3.095, 20.482], [11.018, 2.993, 14.173], [10.796, 9.182, 18.537], [4.502, 3.808, 16.779], [3.35, 6.668, 16.703], [6.948, 3.711, 16.048], [7.805, 0.74, 13.328], [10.505, 1.513, 13.94], [4.41, 2.449, 14.675], [2.091, 5.888, 16.895], [3.933, 2.479, 16.145], [9.789, 1.299, 15.356], [1.736, 8.842, 16.349], [8.481, 3.029, 18.235], [10.279, 3.652, 16.535], [1.016, 0.568, 13.519], [2.369, 2.659, 16.063], [2.722, 2.223, 18.874], [8.016, 0.552, 16.938], [5.718, 5.98, 16.642], [11.219, 9.567, 17.083], [6.733, 1.648, 13.648], [6.047, 4.519, 16.85], [0.812, 6.527, 17.352], [4.306, 1.268, 16.907], [9.382, 4.127, 17.737], [6.088, 10.229, 18.888], [8.658, 5.419, 17.482], [8.903, 0.095, 15.857]]}, "run_times": ["melt and quench of 2 cells with the learned potential PET-MAD, 64 runs (172 atoms): 2,562 to 6,478 s each on 4 vCPUs (AMD EPYC, Intel Xeon).", "r²SCAN relaxation, 127 runs (172 atoms): 106 to 929 s each on 16 vCPUs (AMD EPYC, Intel Xeon).", "HSE06 single point, 4 runs (172 atoms): 365 to 768 s each on 16 vCPUs (AMD EPYC, Intel Xeon)."]}